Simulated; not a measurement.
{"formula": "Ba2Lu2O5", "space_group": "Ima2", "property": "spontaneous polarisation and its reversal", "method": {"name": "r²SCAN, by the Berry phase along a path from a relaxed non-polar structure, at 0 K", "program": "The DFT code, with our own scripts for that structure, the path, the branch and the barrier", "known_error": "In our tests on 22 ferroelectric phases, the polarisation at 0 K was typically 28% from the one measured at finite temperature and usually too high, by half or more in all five with barriers under 5 meV per atom. At worst it was 6.6 times the measured one in SrBi₂Ta₂O₉ and 3.5 times in Sn₂P₂S₆, or 1.9 and 2.3 times other published values, which we took up only after seeing those misses. No measurement tests the barrier or the field."}, "notes": ["The polarisation is the change from the reference, a non-polar structure halfway to the reversed crystal, on the one branch that the Berry phase follows over 7 points of a path from there to the crystal, which are interpolated and not relaxed. It is the charge that this route carries, and one that moves other atoms, or turns whole molecules, can give another size or the opposite sign.", "The reference was relaxed with its symmetry held, and is given with its own axes, origin and order of sites.", "The shifts of the crystal's sites run from the reference to the crystal, and are measured from the mean of the O atoms.", "The reference is the top of the path. Another route could be easier.", "The ideal field comes from the path's steepest slope of the energy against the polarisation, with the whole crystal turning over at once. Real crystals switch at far lower fields, by moving the walls between domains, if they don't break down first.", "Of four far references that were found, DFT was given only the two that a learned potential, PET-OMat, chose after relaxing each itself. No value here is the potential's.", "Beside a near reference, a far one is taken for the top of the polar well only where a firm path with a low barrier leads to it.", "The remaining notes are on the crystal's structure and ground state.", "The gap in r²SCAN is typically 20 to 30% too narrow, by our tests."], "caution": "Some of these results are doubtful; see the notes after them.", "structure": {"cell": {"a": 16.55, "b": 6.312, "c": 6.132}, "sites": [["Ba", "8c", 0.1071, 0.0222, 0], ["Lu", "4a", 0, 0, 0.4933], ["Lu", "4b", 0.25, 0.5691, 0.0316], ["O", "4b", 0.25, 0.6412, 0.3651], ["O", "8c", 0.0113, 0.7456, 0.2461], ["O", "8c", 0.1373, 0.0642, 0.4721]], "relaxed_in": "r²SCAN", "starting_structure": "a calculated one from the Open Quantum Materials Database"}, "values": {"spontaneous_polarisation_μC_per_cm2": 29.1, "switching_barrier_upper_bound_meV_per_atom": 107, "polar_well_depth_upper_bound_meV_per_atom": 107, "ideal_switching_field_upper_bound_MV_per_cm": 52.6, "its_components_along_the_axes_μC_per_cm2": {"c": 29.1}, "quanta_between_branches_μC_per_cm2": {"c": 30.7}, "shifts_along_the_polarisation_Å": {"Ba": 0.24, "Lu1": 0.2, "Lu2": 0.44, "O1": -0.58, "O2": 0.22, "O3": 0.07}, "reference_band_gap_eV": 1.77, "reference_energy_above_the_crystal_meV_per_atom": 107, "reference_structure": {"space_group": "Imma", "cell": {"a": 5.89, "b": 17.114, "c": 6.341}, "sites": [["Ba", "8h", 0, 0.1048, 0.4763], ["Lu", "4a", 0, 0, 0], ["Lu", "4e", 0, 0.25, 0.9317], ["O", "4e", 0, 0.25, 0.6086], ["O", "8g", 0.25, 0.5084, 0.25], ["O", "8h", 0, 0.1361, 0.0477]]}}, "ground_state": {"method": "r²SCAN", "program": "dft", "energy_above_hull_meV_per_atom": 36, "magnetic_order": "none"}, "notes_on_the_results": {"notes": ["The path has a gap at every point that was calculated.", "Another reference, in space group P4/mmm, lies 264 meV per atom above the crystal. Its unrelaxed path's barrier is 264 meV per atom. It gives the same polarisation.", "The search went on to far references, which take a large shear, or a shift of over 1.2 Å for some atom or 0.56 Å as a root mean square. Their paths' values are printed only for comparison, since a real crystal may well not switch by so long a route.", "A far one, in space group Imma, lies 24.5 meV per atom above the crystal. Its unrelaxed path's barrier is 164 meV per atom, and it carries 32.3 μC/cm².", "A far one, in space group P4/mmm, lies 31.6 meV per atom above the crystal. Its unrelaxed path's barrier is 188 meV per atom, and it carries 32.3 μC/cm².", "The remaining notes are on the crystal's structure and ground state.", "Another structure of this formula, one built by analogy in space group Pbam, lies 6 meV per atom below the crystal."]}, "run_times": {"this_property": ["r²SCAN relaxation, 2 runs (18 atoms, 32 k-points): 24 s (7 steps) and 42 s (8 steps) on 4 vCPUs (AMD EPYC).", "r²SCAN relaxation, 7 runs (18 atoms): from 7 s (64 k-points, 2 steps) to 17 s (32 k-points, 10 steps) on 16 vCPUs (AMD EPYC), summing to 88 s.", "r²SCAN single point, 4 runs: from 12 s (9 atoms, 294 k-points) to 24 s (18 atoms, 144 k-points) on 4 vCPUs (AMD EPYC), summing to 71 s.", "r²SCAN single point with band energies, 3 runs: from 11 s to 12 s (both of those: 18 atoms, 32 k-points, bands at 60 k-points) on 16 vCPUs (AMD EPYC), summing to 35 s.", "r²SCAN single point with band energies, 5 runs: from 11 s (9 atoms, 64 k-points, bands at 65 k-points) to 16 s (18 atoms, 32 k-points, bands at 11 k-points) on 4 vCPUs (AMD EPYC), summing to 67 s.", "r²SCAN single point with Berry-phase polarisation, 23 runs (18 atoms): from 59 s (4×4×4 k-mesh) to 3.5 min (5×5×5 k-mesh) on 4 vCPUs (AMD EPYC), summing to 42 min.", "r²SCAN single point with Berry-phase polarisation, 10 runs (18 atoms, 5×5×5 k-mesh): 50 s to 1.7 min each on 16 vCPUs (AMD EPYC), summing to 12 min.", "The learned potential PET-OMat, screening of polarisation-switching paths (18 atoms, 4 paths): 30 s on 4 vCPUs (AMD EPYC).", "Together these used 6.7 vCPU-hours."]}}